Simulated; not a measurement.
{"series": "Capture at the levels of F_C–N_C in 4H-SiC", "what_changes": "the charge", "about": "These values are gathered from the members' own records, and the series may have further members that aren't given here. A pair of members is compared in the methods that have both. The methods disagree on it if two put it in opposite orders, each by more than any stated margin, and it's otherwise too close to tell if one is within that margin. Signs are counted likewise. A percentage is null where the mean size is within the margin. Agreement between methods doesn't show that they're right.", "quantities": [{"quantity": "the level above the valence band, in eV", "methods_and_checks": ["DFT, in supercells of 120 to 224 sites, with the screened hybrid HSE06, r²SCAN with 1/ε∞ of exact exchange (DD-r²SCAN), the middle-range hybrid HISS and plain r²SCAN. Each has its own band edges and its own curves, along the line between the two charges' minima. A small v is a vacancy. HSE06's levels passed their lab check, missing 55 measured ones, mostly in Si, Ge and GaN, by 0.13 eV on average (10% of the gap), while HISS's and r²SCAN's failed it. HSE06's differences within a host missed by 0.14 eV, nearly their own mean size, its only three in oxides were about 0.4 eV too shallow, and no gate oxide or silicon nitride was checked."], "members": [{"member": "(+2/+1)", "note": "It lies on the hexagonal site of C and the quasi-cubic site of C. +1 is never the stable charge. Its own record has further notes.", "HSE06": 2.51, "DD-r²SCAN": 2.62, "HISS": 2.9, "r²SCAN": 2.05}, {"member": "(0/-1)", "note": "It lies on the hexagonal site of C and the quasi-cubic site of C. Its own record has further notes. In F_C–N_C(0), F has left its site. In F_C–N_C(-1), F has left its site.", "HSE06": 3.02, "DD-r²SCAN": 3.1, "HISS": 3.41, "r²SCAN": 2.53}], "agreement": {"margin": 0.03, "all methods": {"on_each_member's_sign": {"disagree": 0}, "on_each_pair's_order": {"disagree": 0}}, "DD-r²SCAN against HSE06": {"on_each_member's_sign": {"disagree": 0}, "on_each_pair's_order": {"disagree": 0}, "mean_difference": 0.095, "mean_absolute_difference_as_percent_of_the_mean_size": 3.4, "mean_absolute_difference_in_changes_between_members_as_percent_of_their_mean_size": 5.9}, "HISS against HSE06": {"on_each_member's_sign": {"disagree": 0}, "on_each_pair's_order": {"disagree": 0}, "mean_difference": 0.39, "mean_absolute_difference_as_percent_of_the_mean_size": 14.1, "mean_absolute_difference_in_changes_between_members_as_percent_of_their_mean_size": 0.0}, "r²SCAN against HSE06": {"on_each_member's_sign": {"disagree": 0}, "on_each_pair's_order": {"disagree": 0}, "mean_difference": -0.475, "mean_absolute_difference_as_percent_of_the_mean_size": 17.2, "mean_absolute_difference_in_changes_between_members_as_percent_of_their_mean_size": 5.9}}}, {"quantity": "the mean of the two charges' relaxation energies, in eV", "methods_and_checks": ["DFT, in supercells of 120 to 224 sites, with the screened hybrid HSE06, r²SCAN with 1/ε∞ of exact exchange (DD-r²SCAN), the middle-range hybrid HISS and plain r²SCAN. Each has its own band edges and its own curves, along the line between the two charges' minima. A small v is a vacancy. These missed their lab check: 20 in HSE06, mostly in GaN, were too large by 0.17 eV on average (53% of their mean), as an offset and not a factor, though changes within a host were good to 28%."], "members": [{"member": "(+2/+1)", "note": "It lies on the hexagonal site of C and the quasi-cubic site of C. +1 is never the stable charge. Its own record has further notes. HSE06's rests on an extended curve.", "HSE06": 0.58, "DD-r²SCAN": 0.67, "HISS": 0.69, "r²SCAN": 0.55}, {"member": "(0/-1)", "note": "It lies on the hexagonal site of C and the quasi-cubic site of C. Its own record has further notes. In F_C–N_C(0), F has left its site. In F_C–N_C(-1), F has left its site. HSE06's, HISS's and r²SCAN's rest on an extended curve.", "HSE06": 0.54, "DD-r²SCAN": 0.55, "HISS": 0.62, "r²SCAN": 0.51}], "agreement": {"margin": 0.03, "all methods": {"on_each_member's_sign": {"disagree": 0}, "on_each_pair's_order": {"disagree": 0}}, "DD-r²SCAN against HSE06": {"on_each_member's_sign": {"disagree": 0}, "on_each_pair's_order": {"disagree": 0}, "mean_difference": 0.05, "mean_absolute_difference_as_percent_of_the_mean_size": 8.9, "mean_absolute_difference_in_changes_between_members_as_percent_of_their_mean_size": 200.0}, "HISS against HSE06": {"on_each_member's_sign": {"disagree": 0}, "on_each_pair's_order": {"disagree": 0}, "mean_difference": 0.095, "mean_absolute_difference_as_percent_of_the_mean_size": 17.0, "mean_absolute_difference_in_changes_between_members_as_percent_of_their_mean_size": 75.0}, "r²SCAN against HSE06": {"on_each_member's_sign": {"disagree": 0}, "on_each_pair's_order": {"disagree": 0}, "mean_difference": -0.03, "mean_absolute_difference_as_percent_of_the_mean_size": 5.4, "mean_absolute_difference_in_changes_between_members_as_percent_of_their_mean_size": 0.0}}}, {"quantity": "the classical barrier to capturing an electron, in eV, where the level is in the gap and the curves give one under 2.5", "methods_and_checks": ["DFT, in supercells of 120 to 224 sites, with the screened hybrid HSE06, r²SCAN with 1/ε∞ of exact exchange (DD-r²SCAN), the middle-range hybrid HISS and plain r²SCAN. Each has its own band edges and its own curves, along the line between the two charges' minima. A small v is a vacancy. These missed their lab check: half of 16 in HSE06 were 0.12 to 2.3 eV where the measured activation energy is under 0.09, so a high one doesn't show that the real capture is slow."], "members": [{"member": "(+2/+1)", "note": "It lies on the hexagonal site of C and the quasi-cubic site of C. +1 is never the stable charge. Its own record has further notes. HSE06's, DD-r²SCAN's, HISS's and r²SCAN's rest on an extended curve.", "HSE06": 0.04, "DD-r²SCAN": 0.09, "HISS": 0.04, "r²SCAN": 0.02}, {"member": "(0/-1)", "note": "It lies on the hexagonal site of C and the quasi-cubic site of C. Its own record has further notes. In F_C–N_C(0), F has left its site. In F_C–N_C(-1), F has left its site. DD-r²SCAN's rests on an extended curve.", "HSE06": 0.08, "DD-r²SCAN": 0.01, "HISS": 0.05, "r²SCAN": 0.09}], "agreement": {"margin": 0.03, "all methods": {"on_each_member's_sign": {"agree": 0, "disagree": 0}, "on_each_pair's_order": {"agree": 0}}, "DD-r²SCAN against HSE06": {"on_each_member's_sign": {"disagree": 0}, "on_each_pair's_order": {"agree": 0}, "mean_difference": -0.01, "mean_absolute_difference_as_percent_of_the_mean_size": 100.0, "mean_absolute_difference_in_changes_between_members_as_percent_of_their_mean_size": 300.0}, "HISS against HSE06": {"on_each_member's_sign": {"disagree": 0}, "on_each_pair's_order": {"agree": 0, "disagree": 0}, "mean_difference": -0.015, "mean_absolute_difference_as_percent_of_the_mean_size": 25.0, "mean_absolute_difference_in_changes_between_members_as_percent_of_their_mean_size": 75.0}, "r²SCAN against HSE06": {"on_each_member's_sign": {"disagree": 0}, "on_each_pair's_order": {"disagree": 0}, "mean_difference": -0.005, "mean_absolute_difference_as_percent_of_the_mean_size": 25.0, "mean_absolute_difference_in_changes_between_members_as_percent_of_their_mean_size": 75.0}}}, {"quantity": "the classical barrier to capturing a hole, in eV, where the level is in the gap and the curves give one under 2.5", "methods_and_checks": ["DFT, in supercells of 120 to 224 sites, with the screened hybrid HSE06, r²SCAN with 1/ε∞ of exact exchange (DD-r²SCAN), the middle-range hybrid HISS and plain r²SCAN. Each has its own band edges and its own curves, along the line between the two charges' minima. A small v is a vacancy. These missed their lab check: half of 16 in HSE06 were 0.12 to 2.3 eV where the measured activation energy is under 0.09, so a high one doesn't show that the real capture is slow."], "members": [{"member": "(+2/+1)", "note": "It lies on the hexagonal site of C and the quasi-cubic site of C. +1 is never the stable charge. Its own record has further notes."}, {"member": "(0/-1)", "note": "It lies on the hexagonal site of C and the quasi-cubic site of C. Its own record has further notes. In F_C–N_C(0), F has left its site. In F_C–N_C(-1), F has left its site. HSE06's is over 2.5. r²SCAN's rests on an extended curve."}]}]}